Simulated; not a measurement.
{"formula": "YbMn4Al8", "space_group": "I4/mmm", "property": "relaxed structure and formation energy", "method": {"name": "r²SCAN", "program": "dft", "known_error": "On magnetic metals in our tests, it missed measured formation enthalpies by 0.08 eV per atom and volumes by 2% on average."}, "notes": ["A learned potential took the relaxation's first steps, and DFT finished it. No distortion of lower symmetry was looked for, except any that an order of spins or orbitals brings, so the crystal may be unstable against one.", "The values with spin–orbit coupling rest on a further run, with no atom moved and the spins started along c. All the others leave it out.", "The hull is built from a list of measured and predicted phases of these elements, in the same method. Most of those were relaxed by a learned potential and then loosely by DFT, which in a few left the potential's cell as it was.", "In our tests the cohesive energies of 22 transition metals missed by 0.4 eV per atom on average, and a compound carries its elements' errors in proportion.", "The states at the Fermi level are averaged over about 0.1 eV.", "A label such as Al1 counts that element's sites, in the structure's order.", "The formation energy is relative to fcc Yb, antiferromagnetic δ-Mn (lower in r²SCAN than its usual form) and fcc Al.", "Our list of phases has no other structure of this formula, so none was compared.", "r²SCAN binds trivalent Yb too weakly, by about 0.6 eV for each Yb atom beyond its usual error, and divalent YbCl₂ by 0.4, in our tests against measurement. It also puts Yb's filled 4f levels too high, which narrows the gap of a compound of divalent Yb or closes it.", "r²SCAN can give a metal moments that are too large, or that the real one lacks, and can choose the wrong order."], "caution": "Some of these results are doubtful; see the notes after them.", "structure": {"cell": {"a": 8.892, "c": 5.09}, "sites": [["Yb", "2a", 0, 0, 0], ["Mn", "8f", 0.25, 0.25, 0.25], ["Al", "8i", 0.3414, 0, 0], ["Al", "8j", 0.2789, 0.5, 0]], "relaxed_in": "r²SCAN", "before_relaxation": {"source": "a calculated one from the Materials Project", "space_group": "I4/mmm", "cell": {"a": 8.78, "c": 5.173}, "sites": [["Yb", "2a", 0, 0, 0], ["Mn", "8f", 0.25, 0.25, 0.25], ["Al", "8i", 0.3318, 0, 0], ["Al", "8j", 0.2735, 0.5, 0]]}}, "values": {"formation_energy_eV_per_atom": -0.336, "energy_above_hull_meV_per_atom": 1, "cohesive_energy_eV_per_atom": 3.7, "band_gap_eV": 0.0, "states_at_fermi_level_per_eV_per_atom": 0.56, "unenhanced_sommerfeld_coefficient_mJ_per_K2_per_mol_of_atoms": 1.32, "density_g_per_cm3": 5.02, "volume_Å3_per_atom": 15.48, "magnetic_order": "antiferromagnetic", "kind_of_order_is_decided_in_this_method": true, "net_moment_μB_per_formula_unit": 0.0, "formation_energy_with_spin_orbit_eV_per_atom": -0.342, "band_gap_with_spin_orbit_eV": 0.0, "states_at_fermi_level_with_spin_orbit_per_eV_per_atom": 0.77, "dimensions_of_bonding": 3, "is_polar": false, "nearest_neighbours_Å": {"Mn–Mn": 2.54, "Mn–Al": 2.57, "Yb–Al": 3.04}, "neighbours": {"Yb": "12 Al (4 at 3.04 and 8 at 3.22 Å) and 8 Mn at 3.39 Å", "Mn": "2 Mn at 2.54 Å, 8 Al (4 at 2.57 and 4 at 2.69 Å) and 2 Yb at 3.39 Å [icosahedron]", "Al1": "4 Mn at 2.69 Å, 9 Al (5 at 2.76 to 2.85 and 4 at 3.23 Å) and 1 Yb at 3.04 Å", "Al2": "4 Mn at 2.57 Å, 6 Al (2 at 2.76, 2 at 2.78 and 2 at 2.85 Å) and 2 Yb at 3.22 Å [distorted icosahedron]"}, "lowest_mixture_of_other_formulas": [{"formula": "Mn3Al5", "space_group": "I4/mmm", "share_of_atoms": 0.615, "formation_energy_eV_per_atom": -0.283, "structure_is_from": "Alexandria"}, {"formula": "YbAl2", "space_group": "Fd-3m", "share_of_atoms": 0.231, "formation_energy_eV_per_atom": -0.492, "structure_is_from": "the Materials Project"}, {"formula": "MnAl", "space_group": "P4/mmm", "share_of_atoms": 0.154, "formation_energy_eV_per_atom": -0.324, "structure_is_from": "the Materials Project"}], "energy_above_that_mixture_meV_per_atom": 1}, "notes_on_the_results": {"notes": ["The relaxed crystal is itself among the listed phases, one from the Materials Project, and the Materials Project or the COD lists a sample in its space group.", "A non-collinear magnetic order, of which none was calculated, is likely to be lower.", "Against the structure on which the magnetic orders were first compared, the lowest one's relaxation strains the crystal by up to 2.3%.", "Spin–orbit coupling's change in the states at the Fermi level is so large that it may come from a sharp peak in the density of states, and is then unreliable."]}, "run_times": {"relaxation_and_ground_state": ["The learned potential PET-OMat, first guess at the structure, which DFT may not use (13 atoms): 11 s on 4 vCPUs (AMD EPYC).", "r²SCAN single point, 3 runs (13 atoms): from 15 s (256 k-points, light settings) to 53 s (256 k-points, spin-polarised, light settings) on 4 vCPUs (AMD EPYC), summing to 1.7 min.", "r²SCAN single point, 12 runs (spin-polarised): from 22 s (26 atoms, 128 k-points, light settings) to 3.0 min (52 atoms, 64 k-points, light settings) on 16 vCPUs (AMD EPYC), summing to 11 min.", "r²SCAN relaxation, 3 runs (spin-polarised): from 87 s (26 atoms, 90 k-points, 5 steps) to 2.2 min (13 atoms, 180 k-points, 6 steps) on 16 vCPUs (AMD EPYC), summing to 5.7 min.", "r²SCAN single point with band energies (26 atoms, 250 k-points, bands at 77 k-points, spin-polarised): 88 s on 16 vCPUs (AMD EPYC).", "r²SCAN single point with density of states (26 atoms, 54 k-points, 432-point k-mesh for the density of states, spin-polarised): 30 s on 16 vCPUs (AMD EPYC).", "r²SCAN+SOC single point with density of states (26 atoms, 54 k-points, 432-point k-mesh for the density of states): 6.9 min on 16 vCPUs (AMD EPYC).", "Together these used 6.9 vCPU-hours."]}}